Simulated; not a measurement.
{"formula": "Si3P4", "space_group": "P-43m", "property": "surface energy and band edges", "of": {"face": "(1 1 0)", "terminations": ["P, with 2 Si at 0.16 Å beneath it as cut", "SiP2, with P at 1.63 Å beneath it as cut"]}, "method": {"name": "r²SCAN on a slab, with HSE06 for the band edges that are marked so", "program": "dft", "known_error": "In our tests on ten faces, ionisation energies were on average 0.4 eV off in HSE06 and 0.8 in r²SCAN, and up to 1.1 and 1.7 too low (MgO), and seven faces' affinities 0.3 and 0.4 eV off on average, and up to 0.9 and 1.2; the surface energy is untested."}, "notes": ["The band edges given are the crystal's own.", "Broken Si–P bonds may be left dangling, and a face that rebonds can have a far lower energy and other band edges.", "The surface stress is rough: in our test on one face of a metal, it went from 0.8 to 1.9 N/m with the mesh and the thickness.", "The cut breaks 8.2 Si–P (2.27 Å) bonds per nm², for the two new faces together.", "The slab's two sides differ, so its energy and stress are their means, and any pair of numbers is in the order of the terminations.", "The slab is bare and stoichiometric. A learned potential (PET-OMat) chose its cut and starting positions, from which r²SCAN relaxed it, with its middle held. A reconstruction may have been missed."], "caution": "Some of these results are doubtful; see the notes after them.", "values": {"mean_surface_energy_J_per_m2": 1.07, "ionisation_energy_eV": [5.19, 5.67], "electron_affinity_eV": [4.58, 5.06], "ionisation_energy_hse06_eV": [5.35, 5.99], "electron_affinity_hse06_eV": [4.34, 4.98], "work_function_eV": [4.74, 5.22], "mean_tensile_surface_stress_averaged_over_directions_N_per_m": 0.3, "outer_atoms_move_out_from_slab_middle_A": [{"P": 0.11}, {"Si": -0.62, "P": -0.07}]}, "structure": {"cell": {"a": 5.083}, "sites": [["Si", "3c", 0, 0.5, 0.5], ["P", "4e", 0.2274, 0.2274, 0.2274]], "relaxed_in": "r²SCAN", "starting_structure": "a calculated one from the Alexandria database", "slab": {"atoms": 42, "thickness_A": 21.6, "surface_cell": {"a": 5.08, "b": 7.19, "gamma": 90.0}}}, "ground_state": {"method": "r²SCAN", "program": "dft", "energy_above_hull_meV_per_atom": 31, "magnetic_order": "none"}, "notes_on_the_results": {"notes": ["The slab has no gap, because its faces have states of their own or charge passes between them. Moments or a larger reconstruction could open a gap and lower the energy.", "HSE06 was run on a mesh that is coarse for a slab with no gap, so its band edges are less sure.", "Another cut of this face gives 0.99 J/m².", "The remaining notes are on the crystal's structure and ground state.", "At its size, the gap in r²SCAN is typically 20 to 40% too narrow, by our tests, and can be under half the real one."]}, "run_times": {"this_property": ["The learned potential PET-OMat, first guess at the structure, which DFT may not use (7 atoms): 14 s on 4 vCPUs (AMD EPYC).", "The learned potential PET-OMat, screening and relaxations of candidate slabs, 3 runs (at most 128 atoms): from 51 s (1 face) to 7.3 min (9 faces) on 16 vCPUs (Intel Xeon), summing to 9.3 min.", "r²SCAN single point, 17 runs: from 9 s (28 atoms, 36 k-points, cell with vacuum) to 2.4 min (84 atoms, 40 k-points, cell with vacuum) on 16 vCPUs (AMD EPYC), summing to 11 min.", "r²SCAN single point, 8 runs: from 6 s (7 atoms, 192 k-points) to 29 s (7 atoms, 1,672 k-points) on 4 vCPUs (AMD EPYC), summing to 2.1 min.", "r²SCAN single point, 6 runs: from 5 s (14 atoms, 112 k-points) to 48 s (7 atoms, 1,472 k-points) on 4 vCPUs, summing to 2.3 min.", "r²SCAN single point, 2 runs (cell with vacuum): 34 s (56 atoms, 16 k-points) and 81 s (28 atoms, 64 k-points) on 16 vCPUs.", "r²SCAN relaxation in a fixed cell, 4 runs (cell with vacuum): from 22 s (21 atoms, 25 k-points, 6 steps) to 2.2 min (56 atoms, 9 k-points, 9 steps) on 4 vCPUs, summing to 5.9 min.", "r²SCAN relaxation in a fixed cell (28 atoms, 36 k-points, cell with vacuum, 6 steps): 31 s on 16 vCPUs (AMD EPYC).", "r²SCAN relaxation in a fixed cell, 7 runs (cell with vacuum): from 16 s (28 atoms, 25 k-points, 6 steps) to 89 s (42 atoms, 36 k-points, 8 steps) on 16 vCPUs (AMD EPYC), summing to 5.1 min.", "r²SCAN single point with band energies, 3 runs (cell with vacuum): from 18 s (28 atoms, 36 k-points, bands at 24 k-points) to 99 s (84 atoms, 16 k-points, bands at 20 k-points) on 16 vCPUs (AMD EPYC), summing to 2.7 min.", "r²SCAN single point with band energies, 2 runs (7 atoms, bands at 1 k-point): 5 s (108 k-points) and 5 s (128 k-points) on 4 vCPUs (AMD EPYC).", "HSE06 single point with band energies (7 atoms, 108 k-points, bands at 2 k-points): 7 s on 16 vCPUs (AMD EPYC).", "HSE06 single point, 5 runs (cell with vacuum): from 26 s (21 atoms, 16 k-points) to 72 s (42 atoms, 9 k-points) on 16 vCPUs (AMD EPYC), summing to 4.4 min.", "Together these used 10 vCPU-hours.", "These runs were for 6 cuts of its faces together."]}}